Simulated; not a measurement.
{"formula": "IrCuAl2", "space_group": "Cmme", "property": "surface energy and work function", "of": {"face": "(0 1 0)", "terminations": ["IrAl, with CuAl at 2.01 Å beneath it as cut", "CuAl, with IrAl at 2.01 Å beneath it as cut"]}, "method": {"name": "r²SCAN on a slab", "program": "dft", "known_error": "In our r²SCAN tests, work functions were 0.2 eV too low on average and up to 0.7 (37 faces of 16 crystals), and five elements' mean surface energies within 21% of measurement; compounds' are untested."}, "notes": ["The surface stress is rough: in our test on one face of a metal, it went from 0.8 to 1.9 N/m with the mesh and the thickness.", "The cut breaks 15.2 Al–Al (2.93 Å), 15.2 Cu–Al (2.54 Å), 15.2 Ir–Al (2.56 Å) and 15.2 Ir–Cu (2.90 Å) bonds per nm², for the two new faces together.", "The slab's two sides differ, so its energy and stress are their means, and any pair of numbers is in the order of the terminations.", "The slab is bare and stoichiometric. A learned potential (PET-OMat) chose its cut and starting positions, from which r²SCAN relaxed it, with its middle held. A reconstruction may have been missed, and no other thickness was tried.", "The values leave out spin–orbit coupling."], "structure": {"cell": {"a": 5.071, "b": 8.055, "c": 5.204}, "sites": [["Ir", "4g", 0, 0.25, 0.3195], ["Cu", "4a", 0.25, 0, 0], ["Al", "4b", 0.25, 0, 0.5], ["Al", "4g", 0, 0.25, 0.8279]], "relaxed_in": "r²SCAN", "starting_structure": "a calculated one from the Materials Project", "slab": {"atoms": 24, "thickness_A": 12.1, "surface_cell": {"a": 5.07, "b": 5.2, "gamma": 90.0}}}, "values": {"mean_surface_energy_J_per_m2": 2.13, "work_function_eV": [4.7, 4.56], "mean_tensile_surface_stress_averaged_over_directions_N_per_m": 3.0, "outer_atoms_move_out_from_slab_middle_A": [{"Ir": -0.14, "Al": 0.07}, {"Cu": -0.06, "Al": 0.06}]}, "ground_state": {"method": "r²SCAN", "program": "dft", "energy_above_hull_meV_per_atom": 0, "magnetic_order": "none"}, "run_times": {"this_property": ["The learned potential PET-OMat, first guess at the structure, which DFT may not use (8 atoms): 6 s on 4 vCPUs (AMD EPYC).", "The learned potential PET-OMat, screening and relaxations of candidate slabs, 3 runs (at most 112 atoms): from 33 s (1 face) to 97 s (13 faces) on 16 vCPUs (Intel Xeon), summing to 2.8 min.", "r²SCAN relaxation in a fixed cell, 4 runs (cell with vacuum): from 21 s (24 atoms, 56 k-points, 4 steps) to 59 s (48 atoms, 40 k-points, 5 steps) on 16 vCPUs (AMD EPYC), summing to 2.1 min.", "r²SCAN single point, 8 runs: from 11 s (8 atoms, 1,872 k-points) to 68 s (48 atoms, 77 k-points, cell with vacuum) on 16 vCPUs (AMD EPYC), summing to 3.8 min.", "Together these used 2.3 vCPU-hours.", "These runs were for 4 cuts of its faces together."]}}